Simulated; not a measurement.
{"formula": "MgAl4O7", "space_group": "C2/c", "property": "surface energy and band edges", "of": {"face": "(0 0 1)", "termination": "O, with 2 O at 0.36 Å beneath it as cut"}, "method": {"name": "r²SCAN on a slab, with HSE06 for the band edges that are marked so", "program": "dft", "known_error": "In our tests on ten faces, ionisation energies were on average 0.4 eV off in HSE06 and 0.8 in r²SCAN, and up to 1.1 and 1.7 too low (MgO), and seven faces' affinities 0.3 and 0.4 eV off on average, and up to 0.9 and 1.2; the surface energy is untested."}, "notes": ["The band edges are the crystal's own, and leave out the face's states in the gap.", "The cut breaks 7.5 Al–O (1.76 to 1.80 Å) and 3.8 Mg–O (2.07 Å) bonds per nm², besides 3.8 Al–O (2.48 Å) contacts, for the two new faces together.", "The slab is bare and stoichiometric. A learned potential (PET-OMat) chose its cut and starting positions, from which r²SCAN relaxed it, with its middle held. A reconstruction may have been missed.", "The remaining notes are on the crystal's structure and ground state.", "The gap in r²SCAN is typically 20 to 30% too narrow, by our tests."], "caution": "Some of these results are doubtful; see the notes after them.", "values": {"surface_energy_J_per_m2": 1.37, "ionisation_energy_eV": 8.38, "electron_affinity_eV": 3.26, "ionisation_energy_hse06_eV": 9.2, "electron_affinity_hse06_eV": 3.03, "gap_at_face_eV": 3.79, "filled_surface_states_above_valence_top_eV": 1.32, "tensile_surface_stress_averaged_over_directions_N_per_m": 2.2, "outer_atoms_move_out_from_slab_middle_A": {"O": -0.05}}, "structure": {"cell": {"a": 12.331, "b": 8.648, "c": 5.273, "beta": 105.94}, "sites": [["Mg", "4e", 0, 0.2132, 0.25], ["Al", "8f", 0.1203, 0.4377, 0.7106], ["Al", "8f", 0.1509, 0.0832, 0.8284], ["O", "4e", 0, 0.4599, 0.25], ["O", "8f", 0.1067, 0.2442, 0.6259], ["O", "8f", 0.1078, 0.0786, 0.12], ["O", "8f", 0.1988, 0.4428, 0.0522]], "relaxed_in": "r²SCAN", "starting_structure": "a guess, made by putting other elements into another crystal's structure, and relaxing or resizing it with learned potentials", "slab": {"atoms": 96, "thickness_A": 20.3, "surface_cell": {"a": 7.53, "b": 7.53, "gamma": 109.9}}}, "ground_state": {"method": "r²SCAN", "program": "dft", "energy_above_hull_meV_per_atom": 54, "magnetic_order": "none"}, "notes_on_the_results": {"notes": ["Relaxing forms new Al–O bonds of 1.85 Å in place of severed ones.", "It moves O atoms by up to 1.4 Å, so the values are of a face that has rearranged, and may no longer end as it was cut."]}, "run_times": {"this_property": ["The learned potential PET-OMat, first guess at the structure, which DFT may not use (24 atoms): 9 s on 4 vCPUs (AMD EPYC).", "The learned potential PET-OMat, screening and relaxations of candidate slabs, 4 runs: from 93 s (at most 128 atoms, 1 face) to 7.2 min (at most 128 atoms, 14 faces) on 16 vCPUs (Intel Xeon), summing to 15 min.", "r²SCAN relaxation in a fixed cell, 6 runs (cell with vacuum): from 17 s (72 atoms, 9 k-points, 5 steps) to 27 s (96 atoms, 9 k-points, 6 steps) on 16 vCPUs (AMD EPYC), summing to 2.2 min.", "r²SCAN single point, 8 runs (cell with vacuum): from 12 s (48 atoms, 6 k-points) to 35 s (96 atoms, 9 k-points) on 16 vCPUs (AMD EPYC), summing to 2.5 min.", "r²SCAN single point, 4 runs: from 11 s (24 atoms, 45 k-points) to 24 s (48 atoms, 6 k-points, cell with vacuum) on 4 vCPUs (AMD EPYC), summing to 64 s.", "r²SCAN single point with band energies, 3 runs (cell with vacuum): from 40 s (72 atoms, 12 k-points, bands at 29 k-points) to 62 s (96 atoms, 9 k-points, bands at 20 k-points) on 16 vCPUs (AMD EPYC), summing to 2.4 min.", "r²SCAN single point with band energies, 2 runs (24 atoms, bands at 1 k-point): 9 s (30 k-points) and 11 s (36 k-points) on 4 vCPUs (AMD EPYC).", "HSE06 single point with band energies (24 atoms, 30 k-points, bands at 1 k-point): 19 s on 16 vCPUs (AMD EPYC).", "HSE06 single point, 3 runs (cell with vacuum): from 4.3 min (48 atoms, 6 k-points) to 20 min (72 atoms, 4 k-points) on 16 vCPUs (AMD EPYC), summing to 29 min.", "Together these used 14 vCPU-hours.", "These runs were for 3 cuts of its faces together."]}}